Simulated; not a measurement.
{"formula": "BN", "crystal": "cubic BN", "space_group": "F-43m", "property": "how much a point defect lowers the lattice thermal conductivity", "of": {"defect": "O between the atoms", "charge": 1, "unpaired_electrons": 1, "masses_amu": {"O": 16.0}, "1e20_per_cm3_as_percent_of_the_atoms": 0.059}, "series": ["Defects between the atoms in cubic BN, at a charge of +1, as scatterers of heat", "O between the atoms in cubic BN, at each charge, as a scatterer of heat", "O between the atoms in different crystals, at a charge of +1, as a scatterer of heat"], "method": {"programs": "VASP 6.6.1 for the forces, phono3py 4.13 for three-phonon scattering and the Boltzmann equation, FourPhonon 1.3 for four-phonon scattering, and our own scripts for the sum over the three lowest branches, isotope scattering (by Tamura's formula), relaxations, force constants and T-matrix", "steps": ["The defect's spin and starting structure were taken from a separate search of ours in VASP, among several structures.", "It was relaxed in r²SCAN in supercells of 64 and 216 sites, and from r²SCAN's structure in HSE06 and in PBEsol in 64, each at that method's own lattice constants, in a uniform background charge, with its spin held. Since one k-point can distort a defect in the small supercell, r²SCAN relaxed it there with 4 symmetric ones, and the force that one alone then leaves was taken out of the other two methods' relaxations. Its distances and stretching constants are given for the large supercell in r²SCAN, and for the small one in the other two. ", "In each of those, force constants were calculated for the guest and its first neighbours, and for any far-moved or spin-bearing atoms and their neighbours, by moves of ±0.02 Å, with symmetry used for equivalent atoms. In r²SCAN's small supercell that was done for the nearest 16 atoms, out to about the second neighbours, and every method takes the outer ones' part from there. HSE06 and PBEsol take the change from the small supercell to the large one from r²SCAN. Further out, to about 7 Å, the change in the force constants comes from the defect's strain and the pure crystal's third-order constants.", "Each phonon's rate of scattering is the T-matrix's, which holds to all orders for one defect in an endless crystal (after Mingo and others, 2010). It's averaged over the defect's orientations, multiplied by the concentration, and added to the phonon's other rates. A rate that is given for a frequency is a weighted mean over the phonons within about 12% of it, each scaled to it as the fourth power (or within about 20% and as the square, for the pure crystal's). So near a sharp resonance it can be far from the rate at that very frequency. Mass and bonds interfere, so their separate parts don't add up to the whole. A resonance here is a frequency at which one scattering channel's phase shift rises through an odd multiple of π/2, where that channel scatters as strongly as it can. It may be sharp or very broad, and is counted only if the shift goes on by at least 0.1π before it falls back. The shifts are found with the crystal's spectrum smoothed over about 0.2% of its highest frequency, so a resonance that needs a sharper feature of that spectrum, such as a flat band's edge, isn't counted. In 200 tests on coarser grids of frequencies and wavevectors, 96% gave the same result within 3%. In the others the lowest resonance moved by up to 60%, or was found on only one grid.", "The pure crystal was relaxed in each method, at 0 K and with no thermal expansion. HSE06's was relaxed in r²SCAN with the hybrid's change in the forces and stress added, as found in a supercell of 64 atoms.", "Its harmonic force constants come from moving each atom by ±0.02 Å, in r²SCAN in a supercell of 216 atoms. HSE06's and PBEsol's are those, plus the method's own difference from r²SCAN in 64 atoms. Each supercell has one k-point, away from Γ, and a cutoff of 420 eV. The dipoles' long-range part has VASP's Born charges in PBEsol, and the electronic permittivity in r²SCAN from our DFT code. It's multiplied by 0.97 in HSE06 and 0.83 in PBEsol, as fitted to their distant force constants.", "Its third- and fourth-order constants were fitted to the forces in small, randomly shaken supercells, in r²SCAN and in PBEsol. HSE06 has no fit of its own. It takes r²SCAN's, with the third order multiplied by 1.06, the ratio of the two methods' cubic forces in one shaken supercell.", "The conductivity is the lattice's alone, with three-phonon, four-phonon and natural isotope scattering, and is a mean over directions unless one is named. Relaxation times were summed over a mesh of 29,791 wavevectors, except in the three lowest branches, which our own script summed over 6,000 distinct ones that crowd towards Γ. There the three- and four-phonon rates are interpolated, with the three-phonon ones near Γ calculated on meshes two and four times as fine. For longer waves than were calculated, both are taken to fall as the square of the frequency. What the full solution of the Boltzmann equation adds to the relaxation times' result was taken from a mesh of 9,261 wavevectors, and the tunnelling between branches was added."], "known_error": "This method missed our pass mark against measurements at 300 K. For 11 impurities that give few free carriers, r²SCAN's added thermal resistivity is typically off by a factor of 1.6, either way, where the mark was 1.5. The worst three are off by 2.5 to 3, and the conductivity itself typically by 22%. Of 21 pairs of their samples that differ clearly, 15 are in the right order. A twelfth impurity gave no result. No interstitial is in that check. It's much worse for dopants that give free carriers. For five in Si, 3C-SiC and GaN, the measured added resistivity is typically four times r²SCAN's, and can be far more, probably because the carriers' own scattering is left out. So these values aren't those of a crystal with that many free carriers. The change in the force constants is cut off beyond the nearest atoms, in every method alike. Against r²SCAN's own forces for a frozen sound wave, on ten dopants, that put the bonds' part of the scattering off by about 10% in the middle of the acoustic band, and by a typical factor of 1.5 (2.7 at worst) at the lowest frequencies tested, either way. Against published calculations of 12 defects, r²SCAN's added resistivity is within 40% for nine. For three shallow dopants it's about two to four times smaller than theirs, which we haven't explained."}, "results": {"r²SCAN": {"mean_conductivity_at_300_K_without_free_carriers_W_per_m_K": {"pure": 788, "1e17 per cm³": 787, "1e18 per cm³": 775, "1e19 per cm³": 685, "1e20 per cm³": 414, "1e21 per cm³": 175}, "defects_per_cm3_that_lower_it_by": {"a tenth": 7.1e+18, "half": 1.2e+20}, "with_1e20_defects_per_cm3": {"fall_at_300_K_percent": 47, "added_thermal_resistivity_at_300_K_m_K_per_kW": 1.1, "conductivity_at_300_K_with_part_of_the_scattering_W_per_m_K": {"the change of the bonds alone, as if the guest had no mass": 477}, "other_conductivities_W_per_m_K": {"at 200 K": {"pure": 1530, "with_defects": 789}, "at 400 K": {"pure": 588, "with_defects": 329}, "at 600 K": {"pure": 414, "with_defects": 262}, "with boundaries that limit free paths to 20 nm, at 300 K": {"pure": 67.5, "with_defects": 56.1}, "with boundaries that limit free paths to 100 nm, at 300 K": {"pure": 216, "with_defects": 137}, "with boundaries that limit free paths to 1000 nm, at 300 K": {"pure": 535, "with_defects": 264}}, "below_which_half_of_the_heat_is_carried_by_relaxation_times_at_300_K": {"frequency_THz": {"pure": 11}, "free_path_nm": {"pure": 270}}, "mean_scattering_rates_of_phonons_at_300_K_per_ns": {"3 THz": {"by_the_defects": 0.13, "by_their_bonds_alone": 0.088, "in_the_pure_crystal": 5.4}, "4 THz": {"by_the_defects": 0.43, "by_their_bonds_alone": 0.3, "in_the_pure_crystal": 9.0}, "6 THz": {"by_the_defects": 2.8, "by_their_bonds_alone": 1.8, "in_the_pure_crystal": 19}, "8 THz": {"by_the_defects": 15, "by_their_bonds_alone": 8.1, "in_the_pure_crystal": 27}, "12 THz": {"by_the_defects": 130, "by_their_bonds_alone": 83, "in_the_pure_crystal": 39}, "16 THz": {"by_the_defects": 120, "by_their_bonds_alone": 84, "in_the_pure_crystal": 69}}}, "lowest_resonance": {"frequency_THz": 10}, "the_guest's_neighbours": [{"to": "1 N", "distance_Å": 1.29, "stretching_constant_eV_per_Å2": 52.1}, {"to": "2 B", "distance_Å": 1.49, "stretching_constant_eV_per_Å2": 9.2}], "principal_stiffnesses_against_moving_that_atom_alone_eV_per_Å2": {"O": [11.3, 34.2, 77.8]}}, "HSE06": {"mean_conductivity_at_300_K_without_free_carriers_W_per_m_K": {"pure": 879, "1e17 per cm³": 877, "1e18 per cm³": 863, "1e19 per cm³": 760, "1e20 per cm³": 457, "1e21 per cm³": 193}, "defects_per_cm3_that_lower_it_by": {"a tenth": 6.8e+18, "half": 1.1e+20}, "with_1e20_defects_per_cm3": {"fall_at_300_K_percent": 48, "added_thermal_resistivity_at_300_K_m_K_per_kW": 1.1, "conductivity_at_300_K_with_part_of_the_scattering_W_per_m_K": {"the change of the bonds alone, as if the guest had no mass": 529}, "other_conductivities_W_per_m_K": {"at 200 K": {"pure": 1720, "with_defects": 877}, "at 400 K": {"pure": 651, "with_defects": 361}, "at 600 K": {"pure": 460, "with_defects": 288}, "with boundaries that limit free paths to 20 nm, at 300 K": {"pure": 69.4, "with_defects": 57.8}, "with boundaries that limit free paths to 100 nm, at 300 K": {"pure": 226, "with_defects": 144}, "with boundaries that limit free paths to 1000 nm, at 300 K": {"pure": 579, "with_defects": 282}}, "below_which_half_of_the_heat_is_carried_by_relaxation_times_at_300_K": {"frequency_THz": {"pure": 11}, "free_path_nm": {"pure": 310}}, "mean_scattering_rates_of_phonons_at_300_K_per_ns": {"3 THz": {"by_the_defects": 0.12, "by_their_bonds_alone": 0.081, "in_the_pure_crystal": 4.7}, "4 THz": {"by_the_defects": 0.41, "by_their_bonds_alone": 0.27, "in_the_pure_crystal": 8.4}, "6 THz": {"by_the_defects": 2.7, "by_their_bonds_alone": 1.7, "in_the_pure_crystal": 16}, "8 THz": {"by_the_defects": 14, "by_their_bonds_alone": 7.5, "in_the_pure_crystal": 23}, "12 THz": {"by_the_defects": 130, "by_their_bonds_alone": 82, "in_the_pure_crystal": 35}, "16 THz": {"by_the_defects": 120, "by_their_bonds_alone": 84, "in_the_pure_crystal": 65}}}, "lowest_resonance": {"frequency_THz": 10}, "the_guest's_neighbours": [{"to": "1 N", "distance_Å": 1.27, "stretching_constant_eV_per_Å2": 59.0}, {"to": "2 B", "distance_Å": 1.48, "stretching_constant_eV_per_Å2": 10.4}], "principal_stiffnesses_against_moving_that_atom_alone_eV_per_Å2": {"O": [11.5, 35.4, 83.3]}}, "PBEsol": {"mean_conductivity_at_300_K_without_free_carriers_W_per_m_K": {"pure": 844, "1e17 per cm³": 842, "1e18 per cm³": 828, "1e19 per cm³": 725, "1e20 per cm³": 427, "1e21 per cm³": 175}, "defects_per_cm3_that_lower_it_by": {"a tenth": 6.4e+18, "half": 1e+20}, "with_1e20_defects_per_cm3": {"fall_at_300_K_percent": 49, "added_thermal_resistivity_at_300_K_m_K_per_kW": 1.2, "conductivity_at_300_K_with_part_of_the_scattering_W_per_m_K": {"the change of the bonds alone, as if the guest had no mass": 487}, "other_conductivities_W_per_m_K": {"at 200 K": {"pure": 1640, "with_defects": 797}, "at 400 K": {"pure": 626, "with_defects": 342}, "at 600 K": {"pure": 436, "with_defects": 273}, "with boundaries that limit free paths to 20 nm, at 300 K": {"pure": 69.5, "with_defects": 57.7}, "with boundaries that limit free paths to 100 nm, at 300 K": {"pure": 225, "with_defects": 142}, "with boundaries that limit free paths to 1000 nm, at 300 K": {"pure": 566, "with_defects": 270}}, "below_which_half_of_the_heat_is_carried_by_relaxation_times_at_300_K": {"frequency_THz": {"pure": 11}, "free_path_nm": {"pure": 290}}, "mean_scattering_rates_of_phonons_at_300_K_per_ns": {"3 THz": {"by_the_defects": 0.15, "by_their_bonds_alone": 0.11, "in_the_pure_crystal": 5.2}, "4 THz": {"by_the_defects": 0.54, "by_their_bonds_alone": 0.38, "in_the_pure_crystal": 9.2}, "6 THz": {"by_the_defects": 3.7, "by_their_bonds_alone": 2.5, "in_the_pure_crystal": 17}, "8 THz": {"by_the_defects": 23, "by_their_bonds_alone": 12, "in_the_pure_crystal": 23}, "12 THz": {"by_the_defects": 130, "by_their_bonds_alone": 95, "in_the_pure_crystal": 37}, "16 THz": {"by_the_defects": 110, "by_their_bonds_alone": 81, "in_the_pure_crystal": 69}}}, "lowest_resonance": {"frequency_THz": 9.5}, "the_guest's_neighbours": [{"to": "1 N", "distance_Å": 1.29, "stretching_constant_eV_per_Å2": 51.6}, {"to": "2 B", "distance_Å": 1.48, "stretching_constant_eV_per_Å2": 11.0}], "principal_stiffnesses_against_moving_that_atom_alone_eV_per_Å2": {"O": [10.3, 35.1, 74.0]}}}, "agreement": "At 300 K, 1e20 of these defects per cm³ lower the mean conductivity by 47% in r²SCAN, 48% in HSE06 and 49% in PBEsol. So the methods agree closely on the added resistivity, whose largest value is 1.10 times the smallest. The lowest resonance is at 10 THz in r²SCAN, 10 THz in HSE06 and 9.5 THz in PBEsol.", "structure": {"host": {"cell_in_Å": {"r²SCAN": {"a": 3.613}, "HSE06": {"a": 3.597}, "PBEsol": {"a": 3.607}}, "sites_in_r²SCAN": [["B", "4a", 0.0, 0.0, 0.0], ["N", "4c", 0.25, 0.25, 0.25]], "starting_structure": "a measured one from the Crystallography Open Database"}, "the_guest's_place_in_r²SCAN_as_fractions_of_the_cell": [0.067, 0.75, 0.75], "nearby_atoms_in_r²SCAN_in_Å_from_the_guest_with_x_along_a_and_y_in_the_plane_of_a_and_b": [["O", 0.0, 0.0, 0.0], ["N", 1.29, 0.0, 0.0], ["B", -0.48, 1.0, 1.0], ["B", -0.48, -1.0, -1.0], ["N", -1.23, 0.01, 1.86], ["N", -1.23, 1.86, 0.01], ["N", -1.23, -1.86, -0.01], ["N", -1.23, -0.01, -1.86], ["B", 1.78, -0.98, 0.98], ["B", 1.78, 0.98, -0.98], ["B", -2.11, -0.92, 0.92], ["B", -2.11, 0.92, -0.92], ["N", 0.64, 1.77, 1.77], ["N", 0.64, -1.77, -1.77], ["N", 0.68, -1.77, 1.77], ["N", 0.68, 1.77, -1.77]]}, "notes": {"on all the methods": ["These values are for this defect alone, spread at random, with no clusters or precipitates. The higher concentrations may be far more than the crystal can dissolve.", "A charged defect comes with free carriers or with other defects that balance its charge, and their own scattering is left out, as is any heat that carriers conduct. For a shallow dopant, the free carriers can scatter more than the dopant does.", "The charge's pull on the ions is included only within the supercell. In 16 tests in r²SCAN, carrying it on to 11 Å by Coulomb's law typically raised the added resistivity by about 10% (from −4 to +21%), so it's probably a little low here, unless other charges screen that pull. The rates at the lowest frequencies typically rose by half, and at most nearly threefold, while some others fell. In 56 more tests it moved the lowest resonance by over 10% in about a tenth, and at most by a factor of two.", "Scattering by the defect's spin, or by its hopping between equivalent distortions, is left out.", "Spin–orbit coupling is left out.", "In r²SCAN, the added resistivity at 1e20 per cm³ changes by 1.4% without the finest mesh of wavevectors, by relaxation times, and by 0.97% if the second neighbours' own force constants come from the strain alone.", "In the small supercell, one k-point leaves a force of up to 0.14 eV/Å in r²SCAN on the structure that was relaxed with several. So the defect feels its periodic images strongly there, and the other methods' differences from r²SCAN are less sure.", "The pure crystal's own force constants and scattering rates were calculated once beforehand, in 86 core-hours, which the runs below leave out.", "VASP prints its BRMIX warning once in a charged cell's first, rough run, since that starts from neutral atoms' density. That one is harmless."]}, "run_times": ["r²SCAN relaxation in VASP, 2 runs (65 to 217 atoms): 270 to 1,188 s each on 32 vCPUs (AMD EPYC).", "r²SCAN relaxation in VASP (65 atoms): 35 s on 16 vCPUs (AMD EPYC).", "r²SCAN force constants in VASP (65 atoms): 1,315 s on 16 vCPUs (AMD EPYC).", "the change in the force constants, and the supercell's stability, 8 runs: 1 to 3 s each on 4 vCPUs (AMD EPYC, Intel Xeon).", "r²SCAN force constants in VASP, 4 runs (217 atoms): 1,103 to 1,750 s each on 32 vCPUs (AMD EPYC, Intel Xeon).", "the T-matrix, and the Boltzmann equation in phono3py, 3 runs: 332 to 452 s each on 16 vCPUs (AMD EPYC, Intel Xeon).", "the scattering's phase shifts, for any resonances, 3 runs: 82 to 89 s each on 16 vCPUs (AMD EPYC).", "HSE06 relaxation in VASP (65 atoms): 264 s on 16 vCPUs (AMD EPYC).", "HSE06 single point, with the orbitals' phases, in VASP (65 atoms): 115 s on 16 vCPUs (AMD EPYC).", "HSE06 force constants in VASP (65 atoms): 2,016 s on 16 vCPUs (AMD EPYC).", "PBEsol relaxation in VASP (65 atoms): 74 s on 16 vCPUs (AMD EPYC).", "PBEsol force constants in VASP (65 atoms): 745 s on 16 vCPUs (AMD EPYC)."]}